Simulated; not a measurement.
{"formula": "LiNpICl4", "space_group": "C2/m", "property": "refractive index and optical absorption", "method": {"name": "r²SCAN+rVV10 by independent particles, moved to HSE06's gap, without excitons, local fields, phonons or spin–orbit coupling", "program": "dft", "known_error": "We have no test on magnets, and in our tests on 54 other crystals with direct gaps over 1.2 eV, it missed the refractive index measured below the gap by 3% on average."}, "notes": ["In a magnet one shift for all transitions is crude, and those within an ion's own shell, which colour many such crystals, are missing. With Np, spin–orbit coupling could lower the edge by anything from almost nothing to about 1.2 eV, and no value from this spectrum is corrected for that. If p, d or f levels of Np and I form a band edge, spin–orbit coupling mixes them, which can brighten a weak or forbidden transition, though not one that parity forbids, and can shrink the spread between polarisations. r²SCAN+rVV10 misplaces the f levels of Np, so the transitions from or to them are unreliable.", "Spin–orbit coupling, which is left out, splits a partly filled f shell, and may change the gap and this spectrum markedly.", "The onsets share the error of HSE06's gap. We have no test on such magnets, and in our tests on four magnetic dioxides of actinides HSE06 missed the measured gap by 0.3 eV on average.", "The remaining notes are on the crystal's structure and ground state.", "A partly filled 5f shell has several states in r²SCAN, and a calculation can end in one that is up to 0.1 eV per atom above the lowest, with another gap and another ranking of the magnetic orders.", "The ground state's moments on neptunium are the spins alone, without the orbital moments that spin–orbit coupling brings. The real moments on neptunium, and their order, may be quite different, or they may vanish.", "r²SCAN puts the filled 5f levels of neptunium too high and the empty ones too low, so the real gap may be much wider than r²SCAN's, as it was by 1.5 to 2 eV in our tests of three dioxides.", "r²SCAN+rVV10 can choose the wrong magnetic order, or give one to a crystal that really has none."], "caution": "The crystal's structure or ground state is in some doubt; see the notes after the results.", "structure": {"cell": {"a": 9.042, "b": 8.801, "c": 10.881, "beta": 104.13}, "sites": [["Li", "4i", 0.1021, 0, 0.366], ["Np", "4i", 0.4377, 0, 0.781], ["I", "4i", 0.2748, 0, 0.9977], ["Cl", "4i", 0.1778, 0, 0.6039], ["Cl", "4i", 0.3784, 0, 0.3611], ["Cl", "8j", 0.0564, 0.2084, 0.2138]], "relaxed_in": "r²SCAN+rVV10", "starting_structure": "a calculated one from the Alexandria database"}, "values": {"refractive_index_at_long_wavelengths": 1.9, "electronic_permittivity": 3.62, "refractive_index_at_589_nm": 1.99, "refractive_index_at_589_nm_by_polarisation": {"nearly perpendicular to the ac plane": 1.93, "nearly perpendicular to the bc plane": 1.97, "at 4° from c": 2.07}, "birefringence_at_long_wavelengths": 0.087, "birefringence_at_589_nm": 0.145, "abbe_number": null, "onset_of_direct_absorption_at_1_per_μm_eV": 2.61, "onset_above_band_gap_eV": 0.27, "onset_of_direct_absorption_at_10_per_μm_eV": 3.37, "direct_absorption_at_589_nm_per_μm": 0, "efficiency_of_an_ideal_solar_cell_0.5_μm_thick_by_direct_absorption_percent": 9.9}, "ground_state": {"method": "r²SCAN+rVV10", "program": "dft", "energy_above_hull_meV_per_atom": 120, "magnetic_order": "antiferromagnetic", "kind_of_order_is_decided_in_this_method": false}, "notes_on_the_results": {"notes": ["Every transition is moved up by 1.10 eV, which makes the least direct gap 2.36 eV, as in HSE06. That is also its band gap, to within 0.02 eV.", "The transition across r²SCAN+rVV10's least direct gap is forbidden or nearly so: its Kane energy 2|p|²/m is under 0.01 eV. No transition at that point up to 3.0 eV higher has a mean Kane energy of 1 eV.", "Some polarisation reaches 1 per μm at 2.52 eV, and at 2.89 eV all of them do, a spread of 0.37 eV. The first polarisation lies at 8° from c and the last at 10° from b, 82° apart. In between, the strongest absorption falls back to 1.7 per μm, at 2.60 eV.", "Up to 9 eV, the mean ε₂, smoothed by 0.1 eV, has peaks of 1.2 at 3.4 eV, 1.6 at 4.3 eV, 3.0 at 5.9 eV and 2.6 at 7.7 eV.", "The mean index rises by 0.1246 from 656 to 486 nm, for an Abbe number of 8.0, which doesn't count, since the crystal absorbs at or near those wavelengths.", "Sunlight (AM1.5G) offers 8.2 mA/cm² above the band gap of 2.35 eV, of which a film 500 nm thick on a mirror, with no reflection at its front, absorbs 5.3. With only the radiative loss of a perfect absorber with that gap, a film's efficiency would be 9.9%.", "The remaining notes are on the crystal's structure and ground state.", "The crystal's relaxation moved far from the starting structure.", "Its orders lie further apart than couplings of spins could put them, mostly by their fillings of the 5f orbitals, so the order is in doubt."]}, "run_times": {"this_property": ["HSE06 single point with band energies, 2 runs (28 atoms, 8 k-points, bands at 4 k-points, spin-polarised): 11 to 18 min each on 32 vCPUs (Intel Xeon).", "PBEsol+U single point, with its SCF unconverged (28 atoms, 4 k-points, spin-polarised): 2.9 min on 4 vCPUs (Intel Xeon).", "PBEsol+U single point, 2 runs (28 atoms, 4 k-points, spin-polarised): 49 s to 5.5 min each on 4 vCPUs (Intel Xeon).", "PBEsol+U search for the lowest filling of the orbitals (28 atoms, 4 k-points, spin-polarised, light settings): 13 min on 4 vCPUs (Intel Xeon).", "r²SCAN+rVV10 single point with independent-particle optics, 2 runs (28 atoms, 56 k-points, spin-polarised): 2.6 min (1 k-point for the optics, 92 empty bands) and 1.9 h (195 empty bands, k·p interpolation between the k-points) on 16 vCPUs.", "Together these used 48 vCPU-hours."]}}